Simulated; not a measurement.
{"formula": "LaNi5Sn", "space_group": "P6_3/mmc", "property": "magnetic moments under pressure", "method": {"name": "r²SCAN, from cells of slightly less and more volume with the shape and atoms relaxed, at 0 K", "program": "dft", "known_error": "In our tests of r²SCAN on three strongly magnetic metals, the net moment's fall with pressure was within 12% of the measured one in two of them, but three times too small in YFe₂, and in 29 crystals whose d ln m/d ln V was 1 or more, another meta-GGA found no magnetic order in half, and typically differed by a factor of two in the rest."}, "notes": ["The values leave out spin–orbit coupling.", "The remaining notes are on the crystal's structure and ground state.", "r²SCAN can give a metal moments that are too large, or that the real one lacks, and can choose the wrong order."], "caution": "The crystal's structure or ground state is in some doubt; see the notes after the results.", "structure": {"cell": {"a": 4.919, "c": 19.723}, "sites": [["La", "2a", 0, 0, 0], ["La", "2c", "1/3", "2/3", 0.25], ["Ni", "2b", 0, 0, 0.25], ["Ni", "2d", "1/3", "2/3", 0.75], ["Ni", "4f", "1/3", "2/3", 0.5451], ["Ni", "12k", 0.1665, 0.333, 0.6472], ["Sn", "4f", "1/3", "2/3", 0.0875]], "relaxed_in": "r²SCAN", "starting_structure": "a calculated one from the Materials Project"}, "values": {"log_moment_slope_with_log_volume": 2.93, "hydrostatic_bulk_modulus_GPa": 138}, "ground_state": {"method": "r²SCAN", "program": "dft", "energy_above_hull_meV_per_atom": 23, "magnetic_order": "antiferromagnetic", "kind_of_order_is_decided_in_this_method": false}, "notes_on_the_results": {"notes": ["With 2% less and more volume (steps of 0.02 in ln V), and the shape and atoms relaxed, in the same magnetic order, the pressure changes by +2.90 and −2.64 GPa, which is a bulk modulus of 138 GPa. Each 1% of volume changes a by 0.35% and c by 0.30%.", "The integral of the spin density's size, which is 0.31 μB per atom, changes by −5.90% when squeezed and by +5.84% when stretched, so d ln m/d ln V is 2.93.", "The remaining notes are on the crystal's structure and ground state.", "The magnetic order is undecided, since the lowest states are too close to rank with confidence."]}, "run_times": {"this_property": ["r²SCAN relaxation in a fixed cell, 5 runs (28 atoms, 300 k-points, spin-polarised): from 97 s (2 steps) to 2.8 min (4 steps) on 16 vCPUs (AMD EPYC), summing to 12 min."]}}